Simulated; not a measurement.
{"material": "amorphous Al₀.₉Mg₀.₁O₀.₈₈N₀.₃₈ on GaN", "family": "amorphous insulators on GaN and silicon carbide", "design": {"channel": "GaN", "host": "Al", "guest": "Mg", "share": 0.1, "nitrogen": 0.3}, "what": "one periodic stack of amorphous Al₀.₉Mg₀.₁O₀.₈₈N₀.₃₈ and GaN(0001), with two interfaces", "formula": "Al55Ga120Mg6H18N145O60", "method": "Quenched from the melt with the learned potential PET-MAD, and partly relaxed in r²SCAN with the channel's inner planes held. The barriers use this stack's line-up, HSE06 edges for the channel, and dielectric-dependent PBE0 edges for the vibrating glass. The channel is two mirrored halves, whose backs are capped with hydrogen and face each other across a gap.", "check_against_measurements": {"summary": "Barriers for holes were compared with 18 photoemission values from three groups, mostly of simple oxides on GaN. A change of insulator within one group's values was 0.63 eV off, against 1.03 eV for predicting no change, but among the metal oxides alone it was hardly better than predicting no change. Barriers for electrons failed the same check (1.6 eV off, no better than no change), and oxynitrides, the interface's own dipole and the other properties are unchecked.", "properties": {"barrier for holes": {"bar": "missed, with an error in a change of 0.63 eV, where 0.5 was allowed and predicting no change gives 1.03", "least_change_taken_as_resolved": "0.65 eV"}}, "failed": {"barrier for electrons": "an error in a change of 1.63 eV, against a bar of 0.50 and 1.60 for predicting no change"}}, "known_limit": "Against 12 measured cases on GaN and SiC, ten of this method's conduction edges were within about 0.8 eV, as often high as low. MgO's was about 3 eV too low, and that of an oxide of Al and Ti 1.5 eV too high. So a change in the barrier for electrons between insulators was no better than predicting none.", "caveats": ["By our own rule, a cell is partly crystallised if its cations' strongest Bragg peak is over half a perfect crystal's. Glassy ones have 0.15 to 0.4 of it, and some lie between.", "The hybrid's gaps of these glasses can miss those of real films by about 2 eV either way. Silica's is 9.9 eV against a measured 8.9 (Afanas'ev and Stesmans, 2000), and MgO's barriers on GaN are 2.3 eV for holes and 0.1 for electrons, against a measured 1.2 and 2.8 (Supardan and colleagues, 2019)."], "against_photoemission": "This very pair wasn't compared. In the check's Al₂O₃ on GaN, the insulator's conduction edge over the channel's valence edge is 0.13 eV above the median of 3 series of measurements (whose values span 0.8 eV), and the barrier for holes is within 0.1 eV of the median of 2 series of measurements (whose values span 0.8 eV). Nitrogen moves the valence edge, and this design may miss by another amount.", "quench_ps": 13.8, "partly_crystallised": false, "strongest_bragg_peak_of_the_cations": 0.298, "barriers_ev": {"electrons": 1.526, "holes": 0.823}, "r2scan_gap_at_one_k_point_ev": 1.26, "largest_force_left_ev_angstrom": 0.028, "structure_from_learned_potential": {"lattice_angstrom": [[9.567, 5.524, 0.0], [-9.567, 5.524, 0.0], [0.0, 0.0, 45.977]], "sites_fractional": [["Ga", 0.0028, 0.5011, 0.6095], ["Ga", 0.1705, 0.8351, 0.6087], ["Ga", 0.0092, 0.0058, 0.6103], ["Ga", 0.1749, 0.349, 0.6104], ["Ga", 0.3421, 0.6772, 0.6109], ["Ga", 0.3357, 0.166, 0.6118], ["Ga", 0.5023, 0.4951, 0.6133], ["Ga", 0.673, 0.8327, 0.6125], ["Ga", 0.5059, 0.0096, 0.6113], ["Ga", 0.6704, 0.3354, 0.6107], ["Ga", 0.8357, 0.6658, 0.6073], ["Ga", 0.8381, 0.1664, 0.6077], ["N", 0.1708, 0.667, 0.5967], ["N", 0.3366, 0.9993, 0.5958], ["N", 0.172, 0.1774, 0.5974], ["N", 0.3439, 0.5106, 0.5969], ["N", 0.5098, 0.8415, 0.5971], ["N", 0.5025, 0.3314, 0.5964], ["N", 0.6671, 0.6648, 0.5972], ["N", 0.8386, 0.9987, 0.5963], ["N", 0.6729, 0.1711, 0.5956], ["N", 0.8373, 0.5004, 0.5953], ["N", 0.0041, 0.8365, 0.5957], ["N", 0.0042, 0.3361, 0.5961], ["Ga", 0.1677, 0.6666, 0.5538], ["Ga", 0.3345, 0.0005, 0.5537], ["Ga", 0.1679, 0.1685, 0.5544], ["Ga", 0.3357, 0.5019, 0.5543], ["Ga", 0.5018, 0.8349, 0.5545], ["Ga", 0.5002, 0.3333, 0.5544], ["Ga", 0.6653, 0.6662, 0.5543], ["Ga", 0.8334, 0.9987, 0.5538], ["Ga", 0.6667, 0.1671, 0.5536], ["Ga", 0.8332, 0.4991, 0.5532], ["Ga", 0.0007, 0.8342, 0.5533], ["Ga", 0.001, 0.3337, 0.5534], ["N", 0.0, 0.5, 0.5398], ["N", 0.1667, 0.8333, 0.5398], ["N", 0.0, 0.0, 0.5398], ["N", 0.1667, 0.3333, 0.5398], ["N", 0.3333, 0.6667, 0.5398], ["N", 0.3333, 0.1667, 0.5398], ["N", 0.5, 0.5, 0.5398], ["N", 0.6667, 0.8333, 0.5398], ["N", 0.5, 0.0, 0.5398], ["N", 0.6667, 0.3333, 0.5398], ["N", 0.8333, 0.6667, 0.5398], ["N", 0.8333, 0.1667, 0.5398], ["Ga", 0.0, 0.5, 0.4973], ["Ga", 0.1667, 0.8333, 0.4973], ["Ga", 0.0, 0.0, 0.4973], ["Ga", 0.1667, 0.3333, 0.4973], ["Ga", 0.3333, 0.6667, 0.4973], ["Ga", 0.3333, 0.1667, 0.4973], ["Ga", 0.5, 0.5, 0.4973], ["Ga", 0.6667, 0.8333, 0.4973], ["Ga", 0.5, 0.0, 0.4973], ["Ga", 0.6667, 0.3333, 0.4973], ["Ga", 0.8333, 0.6667, 0.4973], ["Ga", 0.8333, 0.1667, 0.4973], ["N", 0.1667, 0.6667, 0.4834], ["N", 0.3333, 1.0, 0.4834], ["N", 0.1667, 0.1667, 0.4834], ["N", 0.3333, 0.5, 0.4834], ["N", 0.5, 0.8333, 0.4834], ["N", 0.5, 0.3333, 0.4834], ["N", 0.6667, 0.6667, 0.4834], ["N", 0.8333, 1.0, 0.4834], ["N", 0.6667, 0.1667, 0.4834], ["N", 0.8333, 0.5, 0.4834], ["N", 0.0, 0.8333, 0.4834], ["N", 1.0, 0.3333, 0.4834], ["Ga", 0.1667, 0.6667, 0.4408], ["Ga", 0.3333, 1.0, 0.4408], ["Ga", 0.1667, 0.1667, 0.4408], ["Ga", 0.3333, 0.5, 0.4408], ["Ga", 0.5, 0.8333, 0.4408], ["Ga", 0.5, 0.3333, 0.4408], ["Ga", 0.6667, 0.6667, 0.4408], ["Ga", 0.8333, 1.0, 0.4408], ["Ga", 0.6667, 0.1667, 0.4408], ["Ga", 0.8333, 0.5, 0.4408], ["Ga", 0.0, 0.8333, 0.4408], ["Ga", 1.0, 0.3333, 0.4408], ["N", 0.0, 0.5, 0.4269], ["N", 0.1667, 0.8333, 0.4269], ["N", 0.0, 0.0, 0.4269], ["N", 0.1667, 0.3333, 0.4269], ["N", 0.3333, 0.6667, 0.4269], ["N", 0.3333, 0.1667, 0.4269], ["N", 0.5, 0.5, 0.4269], ["N", 0.6667, 0.8333, 0.4269], ["N", 0.5, 0.0, 0.4269], ["N", 0.6667, 0.3333, 0.4269], ["N", 0.8333, 0.6667, 0.4269], ["N", 0.8333, 0.1667, 0.4269], ["Ga", 0.0, 0.5, 0.3843], ["Ga", 0.1667, 0.8333, 0.3843], ["Ga", 0.0, 0.0, 0.3843], ["Ga", 0.1667, 0.3333, 0.3843], ["Ga", 0.3333, 0.6667, 0.3843], ["Ga", 0.3333, 0.1667, 0.3843], ["Ga", 0.5, 0.5, 0.3843], ["Ga", 0.6667, 0.8333, 0.3843], ["Ga", 0.5, 0.0, 0.3843], ["Ga", 0.6667, 0.3333, 0.3843], ["Ga", 0.8333, 0.6667, 0.3843], ["Ga", 0.8333, 0.1667, 0.3843], ["N", 0.1667, 0.6667, 0.3704], ["N", 0.3333, 1.0, 0.3704], ["N", 0.1667, 0.1667, 0.3704], ["N", 0.3333, 0.5, 0.3704], ["N", 0.5, 0.8333, 0.3704], ["N", 0.5, 0.3333, 0.3704], ["N", 0.6667, 0.6667, 0.3704], ["N", 0.8333, 1.0, 0.3704], ["N", 0.6667, 0.1667, 0.3704], ["N", 0.8333, 0.5, 0.3704], ["N", 0.0, 0.8333, 0.3704], ["N", 1.0, 0.3333, 0.3704], ["H", 0.3333, 1.0, 0.3482], ["H", 0.1667, 0.1667, 0.3482], ["H", 0.3333, 0.5, 0.3482], ["H", 0.5, 0.8333, 0.3482], ["H", 0.6667, 0.6667, 0.3482], ["H", 0.6667, 0.1667, 0.3482], ["H", 0.8333, 0.5, 0.3482], ["H", 0.0, 0.8333, 0.3482], ["H", 1.0, 0.3333, 0.3482], ["Ga", 0.9959, 0.5004, 0.0015], ["Ga", 0.163, 0.8352, 0.9994], ["Ga", 0.9938, 0.0004, 0.0025], ["Ga", 0.1646, 0.3307, 0.0008], ["Ga", 0.3272, 0.6671, 0.0022], ["Ga", 0.3313, 0.165, 0.9991], ["Ga", 0.5006, 0.5087, 0.0004], ["Ga", 0.6671, 0.8402, 0.9968], ["Ga", 0.4949, 0.9946, 0.9978], ["Ga", 0.6603, 0.3315, 0.0014], ["Ga", 0.8281, 0.6683, 0.0005], ["Ga", 0.8319, 0.1679, 0.0014], ["N", 0.1615, 0.6687, 0.0146], ["N", 0.3321, 0.9992, 0.0135], ["N", 0.1661, 0.1653, 0.0139], ["N", 0.3307, 0.5006, 0.0143], ["N", 0.4979, 0.8323, 0.0131], ["N", 0.4947, 0.3367, 0.013], ["N", 0.6649, 0.6728, 0.0141], ["N", 0.828, 0.9994, 0.0155], ["N", 0.6591, 0.1636, 0.0132], ["N", 0.8277, 0.4988, 0.0143], ["N", 0.9971, 0.8329, 0.0145], ["N", 0.0017, 0.3374, 0.0143], ["Ga", 0.166, 0.6674, 0.0569], ["Ga", 0.3336, 0.9996, 0.056], ["Ga", 0.1671, 0.1664, 0.0566], ["Ga", 0.3333, 0.5, 0.0567], ["Ga", 0.5012, 0.834, 0.0559], ["Ga", 0.4989, 0.3338, 0.0562], ["Ga", 0.6668, 0.6684, 0.0563], ["Ga", 0.8319, 0.9989, 0.057], ["Ga", 0.6652, 0.1655, 0.0562], ["Ga", 0.8327, 0.5002, 0.0567], ["Ga", 0.0, 0.833, 0.0567], ["Ga", 0.0005, 0.3339, 0.0568], ["N", 0.0, 0.5, 0.0704], ["N", 0.1667, 0.8333, 0.0704], ["N", 0.0, 0.0, 0.0704], ["N", 0.1667, 0.3333, 0.0704], ["N", 0.3333, 0.6667, 0.0704], ["N", 0.3333, 0.1667, 0.0704], ["N", 0.5, 0.5, 0.0704], ["N", 0.6667, 0.8333, 0.0704], ["N", 0.5, 0.0, 0.0704], ["N", 0.6667, 0.3333, 0.0704], ["N", 0.8333, 0.6667, 0.0704], ["N", 0.8333, 0.1667, 0.0704], ["Ga", 0.0, 0.5, 0.113], ["Ga", 0.1667, 0.8333, 0.113], ["Ga", 0.0, 0.0, 0.113], ["Ga", 0.1667, 0.3333, 0.113], ["Ga", 0.3333, 0.6667, 0.113], ["Ga", 0.3333, 0.1667, 0.113], ["Ga", 0.5, 0.5, 0.113], ["Ga", 0.6667, 0.8333, 0.113], ["Ga", 0.5, 0.0, 0.113], ["Ga", 0.6667, 0.3333, 0.113], ["Ga", 0.8333, 0.6667, 0.113], ["Ga", 0.8333, 0.1667, 0.113], ["N", 0.1667, 0.6667, 0.1269], ["N", 0.3333, 1.0, 0.1269], ["N", 0.1667, 0.1667, 0.1269], ["N", 0.3333, 0.5, 0.1269], ["N", 0.5, 0.8333, 0.1269], ["N", 0.5, 0.3333, 0.1269], ["N", 0.6667, 0.6667, 0.1269], ["N", 0.8333, 1.0, 0.1269], ["N", 0.6667, 0.1667, 0.1269], ["N", 0.8333, 0.5, 0.1269], ["N", 0.0, 0.8333, 0.1269], ["N", 1.0, 0.3333, 0.1269], ["Ga", 0.1667, 0.6667, 0.1695], ["Ga", 0.3333, 1.0, 0.1695], ["Ga", 0.1667, 0.1667, 0.1695], ["Ga", 0.3333, 0.5, 0.1695], ["Ga", 0.5, 0.8333, 0.1695], ["Ga", 0.5, 0.3333, 0.1695], ["Ga", 0.6667, 0.6667, 0.1695], ["Ga", 0.8333, 1.0, 0.1695], ["Ga", 0.6667, 0.1667, 0.1695], ["Ga", 0.8333, 0.5, 0.1695], ["Ga", 0.0, 0.8333, 0.1695], ["Ga", 1.0, 0.3333, 0.1695], ["N", 0.0, 0.5, 0.1834], ["N", 0.1667, 0.8333, 0.1834], ["N", 0.0, 0.0, 0.1834], ["N", 0.1667, 0.3333, 0.1834], ["N", 0.3333, 0.6667, 0.1834], ["N", 0.3333, 0.1667, 0.1834], ["N", 0.5, 0.5, 0.1834], ["N", 0.6667, 0.8333, 0.1834], ["N", 0.5, 0.0, 0.1834], ["N", 0.6667, 0.3333, 0.1834], ["N", 0.8333, 0.6667, 0.1834], ["N", 0.8333, 0.1667, 0.1834], ["Ga", 0.0, 0.5, 0.226], ["Ga", 0.1667, 0.8333, 0.226], ["Ga", 0.0, 0.0, 0.226], ["Ga", 0.1667, 0.3333, 0.226], ["Ga", 0.3333, 0.6667, 0.226], ["Ga", 0.3333, 0.1667, 0.226], ["Ga", 0.5, 0.5, 0.226], ["Ga", 0.6667, 0.8333, 0.226], ["Ga", 0.5, 0.0, 0.226], ["Ga", 0.6667, 0.3333, 0.226], ["Ga", 0.8333, 0.6667, 0.226], ["Ga", 0.8333, 0.1667, 0.226], ["N", 0.1667, 0.6667, 0.2399], ["N", 0.3333, 1.0, 0.2399], ["N", 0.1667, 0.1667, 0.2399], ["N", 0.3333, 0.5, 0.2399], ["N", 0.5, 0.8333, 0.2399], ["N", 0.5, 0.3333, 0.2399], ["N", 0.6667, 0.6667, 0.2399], ["N", 0.8333, 1.0, 0.2399], ["N", 0.6667, 0.1667, 0.2399], ["N", 0.8333, 0.5, 0.2399], ["N", 0.0, 0.8333, 0.2399], ["N", 1.0, 0.3333, 0.2399], ["H", 0.3333, 1.0, 0.2621], ["H", 0.1667, 0.1667, 0.2621], ["H", 0.3333, 0.5, 0.2621], ["H", 0.5, 0.8333, 0.2621], ["H", 0.6667, 0.6667, 0.2621], ["H", 0.6667, 0.1667, 0.2621], ["H", 0.8333, 0.5, 0.2621], ["H", 0.0, 0.8333, 0.2621], ["H", 1.0, 0.3333, 0.2621], ["O", 0.8958, 0.0482, 0.8672], ["O", 0.9776, 0.7771, 0.7], ["O", 0.902, 0.5069, 0.7026], ["O", 0.6953, 0.5321, 0.6935], ["O", 0.5558, 0.893, 0.7024], ["N", 0.6791, 0.8443, 0.6549], ["Al", 0.3719, 0.8529, 0.8189], ["Al", 0.1405, 0.904, 0.7174], ["Al", 0.8368, 0.2655, 0.8184], ["O", 0.2834, 0.634, 0.962], ["O", 0.0403, 0.1571, 0.7584], ["O", 0.1503, 0.3127, 0.8607], ["N", 0.304, 0.9191, 0.6987], ["Al", 0.8637, 0.6351, 0.844], ["N", 0.1321, 0.095, 0.8211], ["Al", 0.6538, 0.4987, 0.8931], ["O", 0.3633, 0.7498, 0.6505], ["Al", 0.1484, 0.662, 0.9457], ["O", 0.9722, 0.5789, 0.8614], ["Al", 0.8747, 0.0386, 0.7761], ["O", 0.1357, 0.8064, 0.6496], ["N", 0.9468, 0.8268, 0.8577], ["Al", 0.8428, 0.4374, 0.776], ["O", 0.4066, 0.7831, 0.7456], ["O", 0.4995, 0.3601, 0.9089], ["Al", 0.6289, 0.6061, 0.7516], ["N", 0.6772, 0.2665, 0.8015], ["O", 0.6632, 0.3531, 0.9605], ["Al", 0.3294, 0.9862, 0.9388], ["O", 0.9948, 0.1594, 0.9174], ["Al", 0.5286, 0.0887, 0.7874], ["O", 0.9628, 0.3625, 0.8947], ["O", 0.4756, 0.4425, 0.7496], ["O", 0.3048, 0.8221, 0.853], ["Al", 0.3142, 0.1225, 0.8135], ["N", 0.6649, 0.6715, 0.9013], ["Al", 0.8428, 0.6173, 0.7174], ["O", 0.2582, 0.5187, 0.7512], ["Al", 0.1766, 0.1173, 0.6724], ["O", 0.8525, 0.1688, 0.9635], ["Al", 0.412, 0.0822, 0.6749], ["N", 0.0204, 0.7488, 0.8081], ["Al", 0.1417, 0.5102, 0.7808], ["Al", 0.6022, 0.6639, 0.823], ["Al", 0.3182, 0.6271, 0.721], ["O", 0.8582, 0.1237, 0.8073], ["Al", 0.1679, 0.2184, 0.7882], ["O", 0.1973, 0.4316, 0.649], ["O", 0.8783, 0.028, 0.7021], ["Al", 0.2969, 0.7906, 0.8899], ["Al", 0.0867, 0.9098, 0.8873], ["Al", 0.3309, 0.436, 0.6726], ["N", 0.5326, 0.0373, 0.653], ["Mg", 0.4412, 0.2445, 0.7416], ["N", 0.0038, 0.9903, 0.6526], ["N", 0.7155, 0.9844, 0.7538], ["N", 0.3377, 0.979, 0.8007], ["Al", 0.5154, 0.2599, 0.9368], ["O", 0.0244, 0.5312, 0.7567], ["Al", 0.1447, 0.479, 0.8889], ["Al", 0.716, 0.9079, 0.7185], ["Al", 0.6723, 0.6914, 0.9418], ["O", 0.5443, 0.9258, 0.8041], ["N", 0.1557, 0.8333, 0.9571], ["Al", 0.5534, 0.8327, 0.7713], ["O", 0.4414, 0.2011, 0.8421], ["O", 0.2317, 0.9003, 0.9029], ["Al", 0.8469, 0.4184, 0.8779], ["O", 0.8152, 0.3056, 0.7509], ["Al", 0.8217, 0.505, 0.9476], ["Al", 0.9849, 0.8377, 0.9479], ["Al", 0.8433, 0.504, 0.6658], ["N", 0.229, 0.4059, 0.7992], ["Al", 0.9879, 0.8184, 0.662], ["Al", 0.0835, 0.1365, 0.8576], ["Al", 0.3796, 0.4953, 0.7727], ["O", 0.3232, 0.2124, 0.7799], ["N", 0.6921, 0.3427, 0.6523], ["N", 0.8213, 0.6688, 0.9586], ["Al", 0.8577, 0.0392, 0.9433], ["O", 0.215, 0.3426, 0.9614], ["O", 0.1656, 0.6368, 0.9084], ["Al", 0.0863, 0.448, 0.6755], ["Mg", 0.6079, 0.6499, 0.6808], ["Al", 0.868, 0.7173, 0.7857], ["Al", 0.8048, 0.833, 0.8788], ["Al", 0.1763, 0.8191, 0.7844], ["Al", 0.866, 0.1724, 0.8902], ["O", 0.4101, 0.5784, 0.6975], ["Al", 0.3365, 0.5181, 0.947], ["O", 0.4653, 0.1127, 0.9146], ["O", 0.4534, 0.5476, 0.8441], ["N", 0.5479, 0.6678, 0.783], ["O", 0.8377, 0.1535, 0.6488], ["O", 0.2198, 0.5621, 0.8555], ["Al", 0.2404, 0.7689, 0.6728], ["O", 0.6857, 0.7356, 0.7232], ["Mg", 0.3876, 0.1811, 0.8834], ["N", 0.7075, 0.4578, 0.8585], ["O", 0.951, 0.8677, 0.9122], ["O", 0.8547, 0.6585, 0.6482], ["N", 0.317, 0.1327, 0.651], ["Al", 0.6283, 0.2912, 0.8393], ["O", 0.48, 0.2356, 0.6987], ["O", 0.468, 0.9572, 0.9567], ["Al", 0.9519, 0.4128, 0.7263], ["O", 0.7222, 0.1749, 0.7009], ["Mg", 0.1137, 0.6332, 0.8339], ["Al", 0.5353, 0.8775, 0.6639], ["N", 0.0309, 0.3339, 0.7067], ["O", 0.1809, 0.0942, 0.8823], ["O", 0.1911, 0.6208, 0.6951], ["N", 0.7914, 0.5861, 0.757], ["Mg", 0.4747, 0.6406, 0.8841], ["O", 0.2383, 0.6959, 0.7979], ["O", 0.127, 0.8464, 0.7517], ["O", 0.7469, 0.639, 0.8157], ["O", 0.2144, 0.2753, 0.689], ["Al", 0.0073, 0.9053, 0.8209], ["O", 0.7334, 0.0375, 0.9129], ["Al", 0.2693, 0.4499, 0.8382], ["Al", 0.0562, 0.185, 0.7159], ["O", 0.6731, 0.8087, 0.8487], ["O", 0.9851, 0.5268, 0.9605], ["Al", 0.1607, 0.2865, 0.9249], ["O", 0.8902, 0.892, 0.79], ["N", 0.7643, 0.2253, 0.8568], ["N", 0.5162, 0.0887, 0.7481], ["O", 0.5052, 0.5575, 0.9597], ["O", 0.4533, 0.8035, 0.9043], ["Mg", 0.7325, 0.0039, 0.8393], ["Al", 0.5646, 0.3759, 0.6738], ["Al", 0.6958, 0.1433, 0.7371], ["N", 0.2787, 0.4606, 0.9102], ["N", 0.4896, 0.4696, 0.6539], ["N", 0.6808, 0.8573, 0.9547], ["O", 0.9688, 0.4358, 0.8057], ["Al", 0.8501, 0.007, 0.6637], ["O", 0.9788, 0.9855, 0.9625], ["O", 0.361, 0.151, 0.9592], ["Al", 0.575, 0.9178, 0.9314], ["Al", 0.4372, 0.933, 0.7249], ["Al", 0.7052, 0.1869, 0.6646], ["O", 0.9903, 0.4947, 0.6506], ["O", 0.7911, 0.4735, 0.9108], ["O", 0.1353, 0.0555, 0.7099]]}, "structure_after_r2scan": {"lattice_angstrom": [[9.567, 5.524, 0.0], [-9.567, 5.524, 0.0], [0.0, 0.0, 45.977]], "sites_fractional": [["Ga", 0.0019, 0.4995, 0.6095], ["Ga", 0.1698, 0.8334, 0.6088], ["Ga", 0.0083, 0.0039, 0.6103], ["Ga", 0.1742, 0.3477, 0.6104], ["Ga", 0.3411, 0.6759, 0.6107], ["Ga", 0.3345, 0.1632, 0.6118], ["Ga", 0.5009, 0.4926, 0.6133], ["Ga", 0.6717, 0.8307, 0.6123], ["Ga", 0.5054, 0.0079, 0.6112], ["Ga", 0.6699, 0.3336, 0.6106], ["Ga", 0.8351, 0.6642, 0.6073], ["Ga", 0.8375, 0.1647, 0.6078], ["N", 0.1699, 0.6655, 0.5966], ["N", 0.336, 0.9974, 0.5957], ["N", 0.1713, 0.1761, 0.5974], ["N", 0.3431, 0.5093, 0.5969], ["N", 0.5089, 0.8398, 0.5969], ["N", 0.5017, 0.3295, 0.5965], ["N", 0.6664, 0.6628, 0.5972], ["N", 0.8379, 0.9971, 0.5962], ["N", 0.6728, 0.1697, 0.5956], ["N", 0.8368, 0.499, 0.5953], ["N", 0.0037, 0.8349, 0.5957], ["N", 0.0035, 0.3347, 0.5961], ["Ga", 0.1675, 0.6665, 0.5538], ["Ga", 0.3344, 0.0002, 0.5538], ["Ga", 0.1678, 0.1685, 0.5545], ["Ga", 0.3357, 0.5018, 0.5543], ["Ga", 0.5018, 0.8349, 0.5545], ["Ga", 0.5001, 0.333, 0.5544], ["Ga", 0.6652, 0.6659, 0.5544], ["Ga", 0.8334, 0.9986, 0.5539], ["Ga", 0.6667, 0.1671, 0.5536], ["Ga", 0.8332, 0.499, 0.5533], ["Ga", 0.0007, 0.8341, 0.5534], ["Ga", 0.0008, 0.3336, 0.5535], ["N", 0.0, 0.5, 0.5398], ["N", 0.1667, 0.8333, 0.5398], ["N", 0.0, 0.0, 0.5398], ["N", 0.1667, 0.3333, 0.5398], ["N", 0.3333, 0.6667, 0.5398], ["N", 0.3333, 0.1667, 0.5398], ["N", 0.5, 0.5, 0.5398], ["N", 0.6667, 0.8333, 0.5398], ["N", 0.5, 0.0, 0.5398], ["N", 0.6667, 0.3333, 0.5398], ["N", 0.8333, 0.6667, 0.5398], ["N", 0.8333, 0.1667, 0.5398], ["Ga", 0.0, 0.5, 0.4973], ["Ga", 0.1667, 0.8333, 0.4973], ["Ga", 0.0, 0.0, 0.4973], ["Ga", 0.1667, 0.3333, 0.4973], ["Ga", 0.3333, 0.6667, 0.4973], ["Ga", 0.3333, 0.1667, 0.4973], ["Ga", 0.5, 0.5, 0.4973], ["Ga", 0.6667, 0.8333, 0.4973], ["Ga", 0.5, 0.0, 0.4973], ["Ga", 0.6667, 0.3333, 0.4973], ["Ga", 0.8333, 0.6667, 0.4973], ["Ga", 0.8333, 0.1667, 0.4973], ["N", 0.1667, 0.6667, 0.4834], ["N", 0.3333, 1.0, 0.4834], ["N", 0.1667, 0.1667, 0.4834], ["N", 0.3333, 0.5, 0.4834], ["N", 0.5, 0.8333, 0.4834], ["N", 0.5, 0.3333, 0.4834], ["N", 0.6667, 0.6667, 0.4834], ["N", 0.8333, 1.0, 0.4834], ["N", 0.6667, 0.1667, 0.4834], ["N", 0.8333, 0.5, 0.4834], ["N", 0.0, 0.8333, 0.4834], ["N", 1.0, 0.3333, 0.4834], ["Ga", 0.1667, 0.6667, 0.4408], ["Ga", 0.3333, 1.0, 0.4408], ["Ga", 0.1667, 0.1667, 0.4408], ["Ga", 0.3333, 0.5, 0.4408], ["Ga", 0.5, 0.8333, 0.4408], ["Ga", 0.5, 0.3333, 0.4408], ["Ga", 0.6667, 0.6667, 0.4408], ["Ga", 0.8333, 1.0, 0.4408], ["Ga", 0.6667, 0.1667, 0.4408], ["Ga", 0.8333, 0.5, 0.4408], ["Ga", 0.0, 0.8333, 0.4408], ["Ga", 1.0, 0.3333, 0.4408], ["N", 0.0, 0.5, 0.4269], ["N", 0.1667, 0.8333, 0.4269], ["N", 0.0, 0.0, 0.4269], ["N", 0.1667, 0.3333, 0.4269], ["N", 0.3333, 0.6667, 0.4269], ["N", 0.3333, 0.1667, 0.4269], ["N", 0.5, 0.5, 0.4269], ["N", 0.6667, 0.8333, 0.4269], ["N", 0.5, 0.0, 0.4269], ["N", 0.6667, 0.3333, 0.4269], ["N", 0.8333, 0.6667, 0.4269], ["N", 0.8333, 0.1667, 0.4269], ["Ga", 0.0, 0.5, 0.3843], ["Ga", 0.1667, 0.8333, 0.3843], ["Ga", 0.0, 0.0, 0.3843], ["Ga", 0.1667, 0.3333, 0.3843], ["Ga", 0.3333, 0.6667, 0.3843], ["Ga", 0.3333, 0.1667, 0.3843], ["Ga", 0.5, 0.5, 0.3843], ["Ga", 0.6667, 0.8333, 0.3843], ["Ga", 0.5, 0.0, 0.3843], ["Ga", 0.6667, 0.3333, 0.3843], ["Ga", 0.8333, 0.6667, 0.3843], ["Ga", 0.8333, 0.1667, 0.3843], ["N", 0.1667, 0.6667, 0.3704], ["N", 0.3333, 1.0, 0.3704], ["N", 0.1667, 0.1667, 0.3704], ["N", 0.3333, 0.5, 0.3704], ["N", 0.5, 0.8333, 0.3704], ["N", 0.5, 0.3333, 0.3704], ["N", 0.6667, 0.6667, 0.3704], ["N", 0.8333, 1.0, 0.3704], ["N", 0.6667, 0.1667, 0.3704], ["N", 0.8333, 0.5, 0.3704], ["N", 0.0, 0.8333, 0.3704], ["N", 1.0, 0.3333, 0.3704], ["H", 0.3333, 1.0, 0.3482], ["H", 0.1667, 0.1667, 0.3482], ["H", 0.3333, 0.5, 0.3482], ["H", 0.5, 0.8333, 0.3482], ["H", 0.6667, 0.6667, 0.3482], ["H", 0.6667, 0.1667, 0.3482], ["H", 0.8333, 0.5, 0.3482], ["H", 0.0, 0.8333, 0.3482], ["H", 1.0, 0.3333, 0.3482], ["Ga", 0.9945, 0.4989, 0.0014], ["Ga", 0.1616, 0.8335, 0.9992], ["Ga", 0.9923, 0.9989, 0.0022], ["Ga", 0.1633, 0.3293, 0.0009], ["Ga", 0.3257, 0.665, 0.0018], ["Ga", 0.3302, 0.1635, 0.999], ["Ga", 0.4989, 0.5072, 0.0001], ["Ga", 0.6657, 0.8385, 0.9965], ["Ga", 0.4931, 0.9925, 0.9976], ["Ga", 0.6587, 0.3296, 0.0012], ["Ga", 0.8262, 0.6663, 0.0002], ["Ga", 0.831, 0.1663, 0.001], ["N", 0.1605, 0.667, 0.0145], ["N", 0.3311, 0.9979, 0.0134], ["N", 0.1649, 0.1637, 0.0138], ["N", 0.3296, 0.4992, 0.0143], ["N", 0.4964, 0.8306, 0.0129], ["N", 0.4937, 0.3354, 0.0129], ["N", 0.6633, 0.6711, 0.014], ["N", 0.8269, 0.998, 0.0154], ["N", 0.658, 0.162, 0.0129], ["N", 0.8264, 0.4971, 0.0142], ["N", 0.9956, 0.8314, 0.0144], ["N", 0.0003, 0.336, 0.0142], ["Ga", 0.1659, 0.6673, 0.0567], ["Ga", 0.3335, 0.9995, 0.0559], ["Ga", 0.1668, 0.1661, 0.0565], ["Ga", 0.3332, 0.5, 0.0566], ["Ga", 0.5009, 0.8338, 0.0558], ["Ga", 0.4987, 0.3338, 0.0561], ["Ga", 0.6666, 0.6684, 0.0561], ["Ga", 0.8317, 0.9988, 0.0568], ["Ga", 0.6649, 0.1652, 0.056], ["Ga", 0.8325, 0.5001, 0.0566], ["Ga", 0.9997, 0.8328, 0.0565], ["Ga", 0.0003, 0.3338, 0.0566], ["N", 0.0, 0.5, 0.0704], ["N", 0.1667, 0.8333, 0.0704], ["N", 0.0, 0.0, 0.0704], ["N", 0.1667, 0.3333, 0.0704], ["N", 0.3333, 0.6667, 0.0704], ["N", 0.3333, 0.1667, 0.0704], ["N", 0.5, 0.5, 0.0704], ["N", 0.6667, 0.8333, 0.0704], ["N", 0.5, 0.0, 0.0704], ["N", 0.6667, 0.3333, 0.0704], ["N", 0.8333, 0.6667, 0.0704], ["N", 0.8333, 0.1667, 0.0704], ["Ga", 0.0, 0.5, 0.113], ["Ga", 0.1667, 0.8333, 0.113], ["Ga", 0.0, 0.0, 0.113], ["Ga", 0.1667, 0.3333, 0.113], ["Ga", 0.3333, 0.6667, 0.113], ["Ga", 0.3333, 0.1667, 0.113], ["Ga", 0.5, 0.5, 0.113], ["Ga", 0.6667, 0.8333, 0.113], ["Ga", 0.5, 0.0, 0.113], ["Ga", 0.6667, 0.3333, 0.113], ["Ga", 0.8333, 0.6667, 0.113], ["Ga", 0.8333, 0.1667, 0.113], ["N", 0.1667, 0.6667, 0.1269], ["N", 0.3333, 1.0, 0.1269], ["N", 0.1667, 0.1667, 0.1269], ["N", 0.3333, 0.5, 0.1269], ["N", 0.5, 0.8333, 0.1269], ["N", 0.5, 0.3333, 0.1269], ["N", 0.6667, 0.6667, 0.1269], ["N", 0.8333, 1.0, 0.1269], ["N", 0.6667, 0.1667, 0.1269], ["N", 0.8333, 0.5, 0.1269], ["N", 0.0, 0.8333, 0.1269], ["N", 1.0, 0.3333, 0.1269], ["Ga", 0.1667, 0.6667, 0.1695], ["Ga", 0.3333, 1.0, 0.1695], ["Ga", 0.1667, 0.1667, 0.1695], ["Ga", 0.3333, 0.5, 0.1695], ["Ga", 0.5, 0.8333, 0.1695], ["Ga", 0.5, 0.3333, 0.1695], ["Ga", 0.6667, 0.6667, 0.1695], ["Ga", 0.8333, 1.0, 0.1695], ["Ga", 0.6667, 0.1667, 0.1695], ["Ga", 0.8333, 0.5, 0.1695], ["Ga", 0.0, 0.8333, 0.1695], ["Ga", 1.0, 0.3333, 0.1695], ["N", 0.0, 0.5, 0.1834], ["N", 0.1667, 0.8333, 0.1834], ["N", 0.0, 0.0, 0.1834], ["N", 0.1667, 0.3333, 0.1834], ["N", 0.3333, 0.6667, 0.1834], ["N", 0.3333, 0.1667, 0.1834], ["N", 0.5, 0.5, 0.1834], ["N", 0.6667, 0.8333, 0.1834], ["N", 0.5, 0.0, 0.1834], ["N", 0.6667, 0.3333, 0.1834], ["N", 0.8333, 0.6667, 0.1834], ["N", 0.8333, 0.1667, 0.1834], ["Ga", 0.0, 0.5, 0.226], ["Ga", 0.1667, 0.8333, 0.226], ["Ga", 0.0, 0.0, 0.226], ["Ga", 0.1667, 0.3333, 0.226], ["Ga", 0.3333, 0.6667, 0.226], ["Ga", 0.3333, 0.1667, 0.226], ["Ga", 0.5, 0.5, 0.226], ["Ga", 0.6667, 0.8333, 0.226], ["Ga", 0.5, 0.0, 0.226], ["Ga", 0.6667, 0.3333, 0.226], ["Ga", 0.8333, 0.6667, 0.226], ["Ga", 0.8333, 0.1667, 0.226], ["N", 0.1667, 0.6667, 0.2399], ["N", 0.3333, 1.0, 0.2399], ["N", 0.1667, 0.1667, 0.2399], ["N", 0.3333, 0.5, 0.2399], ["N", 0.5, 0.8333, 0.2399], ["N", 0.5, 0.3333, 0.2399], ["N", 0.6667, 0.6667, 0.2399], ["N", 0.8333, 1.0, 0.2399], ["N", 0.6667, 0.1667, 0.2399], ["N", 0.8333, 0.5, 0.2399], ["N", 0.0, 0.8333, 0.2399], ["N", 1.0, 0.3333, 0.2399], ["H", 0.3333, 1.0, 0.2621], ["H", 0.1667, 0.1667, 0.2621], ["H", 0.3333, 0.5, 0.2621], ["H", 0.5, 0.8333, 0.2621], ["H", 0.6667, 0.6667, 0.2621], ["H", 0.6667, 0.1667, 0.2621], ["H", 0.8333, 0.5, 0.2621], ["H", 0.0, 0.8333, 0.2621], ["H", 1.0, 0.3333, 0.2621], ["O", 0.8874, 0.0382, 0.8669], ["O", 0.9763, 0.771, 0.7], ["O", 0.8998, 0.4999, 0.7027], ["O", 0.6965, 0.5287, 0.6931], ["O", 0.5528, 0.8878, 0.7024], ["N", 0.6764, 0.8404, 0.6546], ["Al", 0.3687, 0.8474, 0.8188], ["Al", 0.1396, 0.8989, 0.7174], ["Al", 0.8334, 0.2576, 0.8186], ["O", 0.2793, 0.6292, 0.9618], ["O", 0.0357, 0.1501, 0.7582], ["O", 0.1389, 0.3041, 0.8599], ["N", 0.3024, 0.9146, 0.6983], ["Al", 0.8618, 0.6284, 0.8437], ["N", 0.1274, 0.0877, 0.8208], ["Al", 0.6518, 0.4946, 0.8928], ["O", 0.3613, 0.7465, 0.6502], ["Al", 0.1447, 0.6573, 0.9455], ["O", 0.9698, 0.5713, 0.8609], ["Al", 0.8704, 0.0309, 0.776], ["O", 0.1329, 0.8012, 0.6494], ["N", 0.9429, 0.8197, 0.8575], ["Al", 0.839, 0.4282, 0.7763], ["O", 0.403, 0.7763, 0.7455], ["O", 0.4982, 0.3562, 0.9085], ["Al", 0.6249, 0.5987, 0.7513], ["N", 0.6758, 0.2616, 0.8013], ["O", 0.6599, 0.349, 0.9603], ["Al", 0.3256, 0.9818, 0.9386], ["O", 0.9891, 0.1515, 0.9168], ["Al", 0.5254, 0.0838, 0.7874], ["O", 0.9582, 0.3564, 0.8946], ["O", 0.4714, 0.436, 0.749], ["O", 0.2999, 0.8161, 0.8528], ["Al", 0.3105, 0.1166, 0.8135], ["N", 0.661, 0.6666, 0.9008], ["Al", 0.8425, 0.6114, 0.7177], ["O", 0.2546, 0.5118, 0.7514], ["Al", 0.1743, 0.1121, 0.6725], ["O", 0.8523, 0.166, 0.9632], ["Al", 0.4104, 0.0782, 0.6748], ["N", 0.0159, 0.7416, 0.8078], ["Al", 0.1375, 0.5031, 0.781], ["Al", 0.597, 0.6531, 0.8227], ["Al", 0.313, 0.6194, 0.7211], ["O", 0.8542, 0.1157, 0.8073], ["Al", 0.1631, 0.2115, 0.7882], ["O", 0.1947, 0.4253, 0.6491], ["O", 0.874, 0.0217, 0.7021], ["Al", 0.2925, 0.7849, 0.8897], ["Al", 0.0815, 0.9031, 0.887], ["Al", 0.3282, 0.4302, 0.6729], ["N", 0.5311, 0.0337, 0.6528], ["Mg", 0.4376, 0.2378, 0.7416], ["N", 0.0011, 0.9862, 0.6524], ["N", 0.7107, 0.9776, 0.7538], ["N", 0.3346, 0.9733, 0.8006], ["Al", 0.5116, 0.2557, 0.9365], ["O", 0.0209, 0.5247, 0.7568], ["Al", 0.14, 0.4731, 0.8887], ["Al", 0.712, 0.9012, 0.7186], ["Al", 0.6685, 0.6877, 0.9413], ["O", 0.5413, 0.919, 0.8043], ["N", 0.1524, 0.829, 0.957], ["Al", 0.5489, 0.8253, 0.7714], ["O", 0.4386, 0.1953, 0.842], ["O", 0.2269, 0.894, 0.9029], ["Al", 0.843, 0.4126, 0.8776], ["O", 0.8128, 0.2983, 0.7508], ["Al", 0.8182, 0.5011, 0.9473], ["Al", 0.9815, 0.8337, 0.9477], ["Al", 0.8413, 0.5007, 0.666], ["N", 0.2238, 0.3984, 0.7991], ["Al", 0.9859, 0.8142, 0.6622], ["Al", 0.0763, 0.1283, 0.8574], ["Al", 0.3751, 0.4869, 0.7726], ["O", 0.3193, 0.2065, 0.78], ["N", 0.6906, 0.3388, 0.6522], ["N", 0.8174, 0.6647, 0.9583], ["Al", 0.8532, 0.0348, 0.9428], ["O", 0.2095, 0.3392, 0.9616], ["O", 0.1613, 0.6314, 0.9082], ["Al", 0.0833, 0.4434, 0.6754], ["Mg", 0.6049, 0.645, 0.681], ["Al", 0.8626, 0.7087, 0.7857], ["Al", 0.7998, 0.8258, 0.8781], ["Al", 0.173, 0.8127, 0.7846], ["Al", 0.859, 0.1662, 0.8893], ["O", 0.4059, 0.5725, 0.6975], ["Al", 0.3323, 0.5131, 0.9466], ["O", 0.4604, 0.1081, 0.9143], ["O", 0.4485, 0.5354, 0.8437], ["N", 0.5439, 0.6599, 0.7827], ["O", 0.8355, 0.1493, 0.6487], ["O", 0.2213, 0.5579, 0.8558], ["Al", 0.2376, 0.7636, 0.6727], ["O", 0.6816, 0.729, 0.723], ["Mg", 0.3828, 0.1777, 0.8832], ["N", 0.705, 0.4521, 0.8583], ["O", 0.9476, 0.862, 0.9122], ["O", 0.8533, 0.6551, 0.6479], ["N", 0.3128, 0.1246, 0.6507], ["Al", 0.626, 0.2846, 0.8393], ["O", 0.4777, 0.2315, 0.6985], ["O", 0.4639, 0.9527, 0.9566], ["Al", 0.9501, 0.4063, 0.7265], ["O", 0.7168, 0.1689, 0.7009], ["Mg", 0.1137, 0.6289, 0.8341], ["Al", 0.5325, 0.8733, 0.664], ["N", 0.0291, 0.3284, 0.7064], ["O", 0.1757, 0.087, 0.8817], ["O", 0.1884, 0.6161, 0.695], ["N", 0.787, 0.5783, 0.7568], ["Mg", 0.47, 0.6343, 0.8832], ["O", 0.2358, 0.6901, 0.798], ["O", 0.1294, 0.8416, 0.7515], ["O", 0.7431, 0.631, 0.8157], ["O", 0.213, 0.2694, 0.6892], ["Al", 0.0027, 0.898, 0.8207], ["O", 0.7275, 0.0344, 0.9128], ["Al", 0.2638, 0.4407, 0.8382], ["Al", 0.053, 0.1788, 0.7159], ["O", 0.6658, 0.7984, 0.8483], ["O", 0.9816, 0.5228, 0.9604], ["Al", 0.1516, 0.2815, 0.9254], ["O", 0.8857, 0.8842, 0.7895], ["N", 0.7597, 0.2191, 0.8568], ["N", 0.5125, 0.0825, 0.7482], ["O", 0.5014, 0.554, 0.9595], ["O", 0.449, 0.7986, 0.9042], ["Mg", 0.7248, 0.9932, 0.8385], ["Al", 0.564, 0.3725, 0.674], ["Al", 0.692, 0.1367, 0.7371], ["N", 0.2718, 0.4523, 0.91], ["N", 0.4875, 0.4646, 0.6539], ["N", 0.6779, 0.8542, 0.9544], ["O", 0.9658, 0.4267, 0.8056], ["Al", 0.8473, 0.0026, 0.6638], ["O", 0.9753, 0.9812, 0.9623], ["O", 0.3582, 0.1474, 0.9591], ["Al", 0.5706, 0.9136, 0.9311], ["Al", 0.4332, 0.9261, 0.7251], ["Al", 0.7035, 0.1832, 0.6647], ["O", 0.9879, 0.4908, 0.6505], ["O", 0.7897, 0.471, 0.9106], ["O", 0.1312, 0.0484, 0.7098]]}, "definitions": "The barrier for holes is the channel's valence edge less the insulator's, and that for electrons is the insulator's conduction edge less the channel's. By our own rule, the glass's valence edge passes over one filled level for every 20 anions, which in oxides usually puts it 0.2 to 0.7 eV under the highest, and with nitrogen can put it further. Its conduction edge passes over up to as many empty levels that are spread over fewer than ten atoms.", "run_times": ["r²SCAN and HSE06 on the channel's crystal (4 atoms): 11 s on 16 vCPUs (Intel Xeon).", "melt, quench and vibrations of the glass with PET-MAD, 6 runs (131 atoms): 2,316 to 3,597 s each on 4 vCPUs (AMD EPYC).", "r²SCAN relaxation of the glass in the DFT code, 6 runs (131 atoms): 83 to 249 s each on 16 vCPUs (AMD EPYC, Intel Xeon).", "levels of the glass in the DFT code, once with HSE06 and twice with dielectric-dependent PBE0, 6 runs (131 atoms): 194 to 344 s each on 16 vCPUs (AMD EPYC, Intel Xeon).", "melt and quench of the insulator on the channel with PET-MAD, 10 runs (314 atoms): 769 to 3,253 s each on 16 vCPUs (AMD EPYC, Intel Xeon).", "r²SCAN relaxation of the stack in the DFT code, 10 runs (404 atoms): 302 to 786 s each on 16 vCPUs (AMD EPYC, Intel Xeon)."]}